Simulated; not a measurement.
{"formula": "CoS2O6F2", "space_group": "P-3", "property": "infrared spectrum", "method": {"name": "r²SCAN+U+rVV10 (U = 2.3 eV on Co), from the harmonic vibrations at Γ and the Born charges, with those charges from Berry phases, and with the electronic permittivity in HSE06", "program": "dft", "known_error": "In our tests of r²SCAN on 200 measured infrared and Raman lines of 41 crystals, half of the frequencies were within 1.6% and nine in ten within 7%, soft ones worst, but no intensity was compared with a measurement; none of those tests was on a magnet."}, "notes": ["In our tests HSE06's electronic permittivity was 5% below the measured one in MnO, and 7 to 25% below PBEsol+U's in four oxides.", "By symmetry, the optical modes are 5Ag + 5Eg, seen in Raman spectra alone; and 5Au + 5Eu, seen in infrared spectra alone.", "Only a few kinds of bond are examined in naming a mode's motion, so it may also stretch others.", "The lines are at their harmonic, transverse frequencies. Stability away from Γ wasn't calculated. Intensities are areas, averaged over directions and for a mole of the formula as it's written. A relative one has the largest as 100, and is null where symmetry forbids the line. Brackets give the direction of the field that is absorbed. Only the main shares of the kinetic energy are given.", "The remaining notes are on the crystal's structure and ground state.", "In our tests on oxides, the gap in r²SCAN with a U missed measured ones by 0.5 eV on average, and was about as often too wide as too narrow.", "r²SCAN+U+rVV10 can choose the wrong magnetic order, or give one to a crystal that really has none."], "caution": "The crystal's structure or ground state is in some doubt; see the notes after the results.", "structure": {"cell": {"a": 4.958, "c": 6.661}, "sites": [["Co", "1a", 0, 0, 0], ["S", "2d", "1/3", "2/3", 0.2318], ["O", "6g", 0.0652, 0.3692, 0.1812], ["F", "2d", "1/3", "2/3", 0.4655]], "relaxed_in": "r²SCAN+U+rVV10 (U = 2.3 eV on Co)", "starting_structure": "a guess, made by putting other elements into another crystal's structure, and relaxing or resizing it with learned potentials"}, "values": {"infrared_active_lines": 10, "strongest_line_cm-1": 1237, "its_intensity_km_per_mol": 3445, "total_intensity_km_per_mol": 5441, "highest_polar_longitudinal_frequency_cm-1": 1339, "lines": [{"frequency_cm-1": 111, "symmetry": "Eg", "relative_intensity": null, "raman_active": true, "kinetic_energy": "O 59%, F 22%, S 19%", "motion": "shifts SO₃F groups"}, {"frequency_cm-1": 116, "symmetry": "Eu (⊥ c)", "relative_intensity": 0, "raman_active": false, "kinetic_energy": "O 54%, F 41%", "motion": "turns SO₃F groups"}, {"frequency_cm-1": 158, "symmetry": "Eg", "relative_intensity": null, "raman_active": true, "kinetic_energy": "F 44%, O 44%", "motion": "turns SO₃F groups"}, {"frequency_cm-1": 161, "symmetry": "Ag", "relative_intensity": null, "raman_active": true, "kinetic_energy": "O 58%, S 26%, F 16%", "motion": "shifts SO₃F groups"}, {"frequency_cm-1": 169, "symmetry": "Au (∥ c)", "relative_intensity": 0, "raman_active": false, "kinetic_energy": "O 61%, Co 34%", "motion": "turns SO₃F groups"}, {"frequency_cm-1": 234, "symmetry": "Eu (⊥ c)", "relative_intensity": 9, "raman_active": false, "kinetic_energy": "Co 68%"}, {"frequency_cm-1": 272, "symmetry": "Ag", "relative_intensity": null, "raman_active": true, "kinetic_energy": "O 83%", "motion": "turns SO₃F groups"}, {"frequency_cm-1": 296, "symmetry": "Au (∥ c)", "relative_intensity": 2, "raman_active": false, "kinetic_energy": "O 47%, Co 42%", "motion": "stretches Co–O"}, {"frequency_cm-1": 419, "symmetry": "Eu (⊥ c)", "relative_intensity": 2, "raman_active": false, "kinetic_energy": "O 72%, F 23%", "motion": "bends SO₃F groups"}, {"frequency_cm-1": 425, "symmetry": "Eg", "relative_intensity": null, "raman_active": true, "kinetic_energy": "O 73%, F 25%", "motion": "bends SO₃F groups"}, {"frequency_cm-1": 547, "symmetry": "Au (∥ c)", "relative_intensity": 4, "raman_active": false, "kinetic_energy": "O 59%, F 22%, S 19%", "motion": "bends SO₃F groups"}, {"frequency_cm-1": 557, "symmetry": "Ag", "relative_intensity": null, "raman_active": true, "kinetic_energy": "O 61%, F 28%", "motion": "bends SO₃F groups"}, {"frequency_cm-1": 599, "symmetry": "Eg", "relative_intensity": null, "raman_active": true, "kinetic_energy": "O 69%, S 22%", "motion": "bends SO₃F groups"}, {"frequency_cm-1": 606, "symmetry": "Eu (⊥ c)", "relative_intensity": 7, "raman_active": false, "kinetic_energy": "O 68%, S 23%", "motion": "bends SO₃F groups"}, {"frequency_cm-1": 799, "symmetry": "Au (∥ c)", "relative_intensity": 19, "raman_active": false, "kinetic_energy": "F 55%, S 39%", "motion": "stretches S–F"}, {"frequency_cm-1": 842, "symmetry": "Ag", "relative_intensity": null, "raman_active": true, "kinetic_energy": "F 48%, S 37%", "motion": "stretches S–F"}, {"frequency_cm-1": 1081, "symmetry": "Au (∥ c)", "relative_intensity": 12, "raman_active": false, "kinetic_energy": "O 90%", "motion": "stretches S–O symmetrically"}, {"frequency_cm-1": 1110, "symmetry": "Ag", "relative_intensity": null, "raman_active": true, "kinetic_energy": "O 83%, S 16%", "motion": "stretches S–O symmetrically"}, {"frequency_cm-1": 1226, "symmetry": "Eg", "relative_intensity": null, "raman_active": true, "kinetic_energy": "O 55%, S 45%", "motion": "stretches S–O antisymmetrically"}, {"frequency_cm-1": 1237, "symmetry": "Eu (⊥ c)", "relative_intensity": 100, "raman_active": false, "kinetic_energy": "O 56%, S 44%", "motion": "stretches S–O antisymmetrically"}]}, "ground_state": {"method": "r²SCAN+U+rVV10", "program": "dft", "energy_above_hull_meV_per_atom": 0, "magnetic_order": "ferromagnetic", "kind_of_order_is_decided_in_this_method": false}, "notes_on_the_results": {"notes": ["The Born charges, as means over directions and each element's atoms, are 2.39 for Co, 3.61 for S, −1.31 for O and −0.87 for F. A line's dipole needn't follow from the mean Born charges, since their principal values run from −2.28 to −0.72 for O and from −1.66 to −0.47 for F.", "The remaining notes are on the crystal's structure and ground state.", "The magnetic order is undecided, since the lowest states are too close to rank with confidence."]}, "run_times": {"this_property": ["r²SCAN+U+rVV10 finite-difference Γ-point phonons with their ground state (11 atoms, 81 k-points, spin-polarised): 77 s on 16 vCPUs (AMD EPYC).", "r²SCAN+U+rVV10 single point with Berry-phase polarisation (11 atoms, 100 k-points, spin-polarised): 11 s on 4 vCPUs (AMD EPYC).", "r²SCAN+U+rVV10 single point with Berry-phase polarisation, 11 runs (11 atoms, 100 k-points, spin-polarised): 10 to 13 s each on 16 vCPUs (AMD EPYC), summing to 2.1 min.", "HSE06 single point (11 atoms, 18 k-points, spin-polarised): 27 s on 16 vCPUs (AMD EPYC).", "HSE06 DFPT permittivity and Born charges with their ground state (11 atoms, 18 k-points, further k-points of its own for the field's response, spin-polarised): 76 s on 16 vCPUs (AMD EPYC).", "Together these used 83 vCPU-minutes."]}}